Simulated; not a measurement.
{"formula": "V4SiTe4S4", "space_group": "F-43m", "property": "phonon spectrum", "method": {"name": "harmonic phonons by finite displacements in r²SCAN", "program": "The DFT code for the forces and phonopy 4.13 for the interpolation, with our own scripts for the force constants and sums", "known_error": "In our tests of r²SCAN on magnetic insulators, mostly with a U, the highest optical frequency at Γ, without any longitudinal shift, was typically 1% from the measured one and at worst 35% (17 crystals), and the entropy, which lacks the spins' part, up to 22% too low (4)."}, "notes": ["The force constants are from frozen waves at 4 distinct wavevectors, on a superlattice that is at least 15 Å across.", "Its magnetic state has less symmetry than its space group, as has any distortion that comes with it, which can split modes, and where it makes two kinds of one named point, the softer is listed.", "The sums over the modes are given whether or not the crystal survives to each temperature, and leave out anharmonicity, thermal expansion and the spins' part.", "An instability between the calculated wavevectors could be missed, as could a weak one to a uniform strain.", "The Debye temperature is that of a Debye spectrum with the same mean frequency, and can lie far from the usual one, which rests on the sound waves.", "The dispersion's lines are in the reciprocal axes of the conventional cell, and run from Γ up to the wave that doubles the primitive cell. A point with * is interpolated, which is least sure for the lowest branches, and can make a real mode imaginary. The moments make some equivalent directions unlike. Each line is only one of those, and its indices don't say which. Without the LO–TO splitting, its longitudinal modes may be too low at ζ = 0, and any interpolated point is less sure.", "The values leave out spin–orbit coupling.", "The remaining notes are on the crystal's structure and ground state.", "r²SCAN can choose the wrong magnetic order, or give one to a crystal that really has none."], "caution": "Some of these results are doubtful; see the notes after them.", "values": {"has_imaginary_modes": false, "highest_frequency_cm-1": 417, "optical_frequencies_at_gamma_cm-1": [88, 88, 89, 98, 98, 104, 111, 114, 123, 126, 126, 133, 133, 136, 176, 178, 179, 179, 189, 202, 202, 248, 251, 300, 300, 304, 305, 312, 324, 359, 359, 366, 374, 410, 410, 417], "frequencies_at_zone_boundary_cm-1": {"L": [48, 49, 75, 75, 83, 93, 98, 100, 107, 114, 114, 124, 125, 129, 130, 136, 138, 164, 182, 183, 184, 186, 196, 199, 247, 250, 299, 300, 304, 304, 313, 326, 356, 359, 361, 372, 404, 407, 414], "X": [63, 63, 72, 72, 94, 95, 95, 97, 100, 106, 110, 119, 119, 123, 140, 146, 146, 161, 178, 185, 185, 191, 194, 194, 249, 250, 299, 299, 302, 306, 313, 329, 352, 352, 368, 373, 405, 405, 412]}, "dispersion_cm-1": {"(ζ, 0, 0)": {"ζ = 0": [0, 0, 0, 88, 88, 89, 98, 98, 104, 111, 114, 123, 126, 126, 133, 133, 136, 176, 178, 179, 179, 189, 202, 202, 248, 251, 300, 300, 304, 305, 312, 324, 359, 359, 366, 374, 410, 410, 417], "ζ = 1/2*": [40, 42, 58, 83, 86, 92, 98, 99, 103, 108, 117, 126, 126, 128, 129, 135, 138, 167, 179, 180, 184, 187, 198, 201, 247, 250, 300, 300, 304, 305, 313, 325, 357, 359, 361, 372, 408, 409, 413], "ζ = 1": [64, 64, 72, 78, 95, 95, 99, 100, 103, 103, 113, 120, 122, 129, 136, 142, 142, 158, 179, 180, 181, 193, 194, 199, 247, 248, 300, 300, 304, 304, 314, 326, 352, 357, 357, 371, 406, 407, 410]}, "(ζ, ζ, 0)": {"ζ = 0": [0, 0, 0, 88, 88, 89, 98, 98, 104, 111, 114, 123, 126, 126, 133, 133, 136, 176, 178, 179, 179, 189, 202, 202, 248, 251, 300, 300, 304, 305, 312, 324, 359, 359, 366, 374, 410, 410, 417], "ζ = 1/2*": [45, 57, 76, 78, 86, 89, 94, 97, 107, 114, 117, 122, 126, 129, 129, 137, 139, 163, 181, 183, 184, 186, 196, 200, 247, 250, 299, 300, 304, 304, 313, 326, 356, 358, 361, 372, 404, 409, 413], "ζ = 1": [63, 63, 72, 72, 94, 95, 95, 97, 100, 106, 110, 119, 119, 123, 140, 146, 146, 161, 178, 185, 185, 191, 194, 194, 249, 250, 299, 299, 302, 306, 313, 329, 352, 352, 368, 373, 405, 405, 412]}, "(ζ, ζ, ζ)": {"ζ = 0": [0, 0, 0, 88, 88, 89, 98, 98, 104, 111, 114, 123, 126, 126, 133, 133, 136, 176, 178, 179, 179, 189, 202, 202, 248, 251, 300, 300, 304, 305, 312, 324, 359, 359, 366, 374, 410, 410, 417], "ζ = 1/4*": [29, 31, 56, 85, 86, 86, 97, 98, 111, 112, 114, 125, 126, 128, 128, 134, 136, 171, 180, 181, 183, 186, 199, 201, 247, 251, 300, 300, 304, 305, 313, 325, 357, 359, 363, 373, 407, 409, 415], "ζ = 1/2": [48, 49, 75, 75, 83, 93, 98, 100, 107, 114, 114, 124, 125, 129, 130, 136, 138, 164, 182, 183, 184, 186, 196, 199, 247, 250, 299, 300, 304, 304, 313, 326, 356, 359, 361, 372, 404, 407, 414]}}, "density_of_states": {"bin_width_cm-1": 25, "percent_of_modes": [0, 2, 4, 13, 13, 11, 3, 15, 1, 4, 1, 4, 9, 2, 10, 0, 8]}, "mean_frequency_cm-1": 206, "mean_frequency_by_element_cm-1": {"V": 218, "Si": 328, "Te": 114, "S": 256}, "debye_temperature_of_the_mean_frequency_K": 396, "widest_gap_cm-1": 48, "branch_groups": [{"branches": 17, "range_cm-1": [0, 146], "kinetic_energy_percent": {"Te": 60, "V": 22, "S": 15}}, {"branches": 7, "range_cm-1": [158, 202], "kinetic_energy_percent": {"V": 44, "S": 36, "Te": 19}}, {"branches": 2, "range_cm-1": [247, 251], "kinetic_energy_percent": {"V": 59, "S": 38}}, {"branches": 4, "range_cm-1": [299, 306], "kinetic_energy_percent": {"S": 55, "V": 44}}, {"branches": 1, "range_cm-1": [312, 314], "kinetic_energy_percent": {"S": 56, "V": 43}}, {"branches": 1, "range_cm-1": [324, 329], "kinetic_energy_percent": {"S": 61, "V": 36}}, {"branches": 4, "range_cm-1": [352, 374], "kinetic_energy_percent": {"Si": 65, "S": 21}}, {"branches": 3, "range_cm-1": [404, 417], "kinetic_energy_percent": {"S": 61, "V": 38}}], "zero_point_energy_meV_per_atom": 38.4, "vibrational_free_energy_meV_per_atom": {"50 K": 38, "100 K": 35, "200 K": 18, "298 K": -9, "600 K": -133, "1000 K": -356}, "vibrational_entropy_J_per_K_mol_atoms": {"50 K": 3.1, "100 K": 10.0, "200 K": 21.9, "298 K": 30.5, "600 K": 47.0, "1000 K": 59.5}, "isochoric_heat_capacity_J_per_K_mol_atoms": {"50 K": 6.4, "100 K": 13.6, "200 K": 20.3, "298 K": 22.6, "600 K": 24.3, "1000 K": 24.7}, "isochoric_specific_heat_at_298_K_J_per_g_K": 0.337, "mean_on_site_force_constant_N_per_m": {"V": 173, "Si": 189, "Te": 120, "S": 145}, "rms_displacement_along_one_axis_at_298_K_Å": {"V": 0.091, "Si": 0.085, "Te": 0.089, "S": 0.097}, "rms_displacement_along_one_axis_at_0_K_Å": {"V": 0.045, "Si": 0.048, "Te": 0.037, "S": 0.052}}, "structure": {"cell": {"a": 10.699}, "sites": [["V", "16e", 0.4022, 0.4022, 0.4022], ["Si", "4a", 0, 0, 0], ["Te", "16e", 0.1349, 0.1349, 0.1349], ["S", "16e", 0.6168, 0.6168, 0.6168]], "relaxed_in": "r²SCAN", "starting_structure": "a calculated one, made by putting other elements into a structure from the Materials Project or the Crystallography Open Database and relaxing it with the learned potential PET-OMat"}, "ground_state": {"method": "r²SCAN", "program": "dft", "energy_above_hull_meV_per_atom": 69, "magnetic_order": "antiferromagnetic", "kind_of_order_is_decided_in_this_method": false}, "notes_on_the_results": {"notes": ["No Born charges could be had, so the LO–TO splitting is left out near Γ, and the top of each band of modes may be too low. So may the highest frequency, and any gap between the bands may be too wide or not be real.", "The zone's boundary is listed only where a wave doubles the cell. The softest mode there has 60% of its kinetic energy on Te, 24% on V and 14% on S, and moves the atoms mostly across the wavevector. S moves furthest.", "The forces are those of its calculated antiferromagnetic order at 0 K.", "The remaining notes are on the crystal's structure and ground state.", "The magnetic order is undecided, since the states that were compared may fill their orbitals differently.", "In its magnetic order, a distortion strains the crystal by up to 1.0% and shifts atoms by up to 0.02 Å, which is averaged out in the structure that is given.", "Without a U, the gap in r²SCAN of a compound with moments on an open d shell can be several times too narrow."]}, "run_times": {"this_property": ["r²SCAN single point, 55 runs (spin-polarised): from 34 s to 4.8 min (both of those: 26 atoms, 108 k-points) on 16 vCPUs, summing to 2.1 h.", "PBEsol+U single point, 9 runs (26 atoms, 3×3×3 k-mesh, spin-polarised): 19 to 86 s each on 4 vCPUs (AMD EPYC), summing to 8.3 min.", "PBEsol+U single point, 2 runs (26 atoms, spin-polarised): 29 s (3×3×3 k-mesh) and 33 s (64 k-points) on 16 vCPUs (AMD EPYC).", "PBEsol+U search for the lowest filling of the orbitals, 2 runs (26 atoms, 4 k-points, spin-polarised, light settings): 2.0 to 6.5 min each on 4 vCPUs (AMD EPYC).", "PBEsol+U relaxation, 4 runs (26 atoms, spin-polarised): from 63 s (72 k-points, 2 steps) to 80 s (32 k-points, 5 steps) on 16 vCPUs (AMD EPYC), summing to 4.9 min.", "PBEsol+U single point with band energies, 2 runs (26 atoms, 72 k-points, spin-polarised): 40 s (bands at 5 k-points) and 1.7 min (bands at 77 k-points) on 16 vCPUs (AMD EPYC).", "PBEsol+U DFPT permittivity and Born charges with their ground state (26 atoms, 72 k-points, further k-points of its own for the field's response, spin-polarised): 19 min on 16 vCPUs (AMD EPYC).", "phonopy, phonon spectrum and thermal properties from given force constants (13 atoms): 2 s on 4 vCPUs (AMD EPYC).", "phonopy, phonon density of states from given force constants (13 atoms): 1 s on 4 vCPUs (AMD EPYC).", "phonopy, phonon dispersion from given force constants (13 atoms): 2 s on 4 vCPUs (AMD EPYC).", "Together these used 42 vCPU-hours."]}}